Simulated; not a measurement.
{"formula": "Sc3ZrPt12", "space_group": "P4/mmm", "property": "electric field gradients and quadrupole couplings", "method": {"name": "r²SCAN", "program": "dft", "known_error": "These runs use's own PAW data, which differ from the ground state's."}, "notes": ["The gradients are for atoms at rest. Vzz is the tensor's principal value of largest size. A coupling is the size of eQVzz/h, for the isotope's tabulated quadrupole moment Q (Stone, IAEA, INDC(NDS)-0833, 2021). A site's number counts its element's sites in the structure's order.", "Spin–orbit coupling is left out, which can move the gradients at and beside Pt. In our tests it moved some heavy elements' by next to nothing, and Bi's in Bi₂Se₃ by over half."], "caution": "Some of these results are doubtful; see the notes after them.", "structure": {"cell": {"a": 3.99, "c": 15.947}, "sites": [["Sc", "1a", 0, 0, 0], ["Sc", "2g", 0, 0, 0.2473], ["Zr", "1b", 0, 0, 0.5], ["Pt", "1c", 0.5, 0.5, 0], ["Pt", "1d", 0.5, 0.5, 0.5], ["Pt", "2h", 0.5, 0.5, 0.2493], ["Pt", "4i", 0, 0.5, 0.1243], ["Pt", "4i", 0, 0.5, 0.3742]], "relaxed_in": "r²SCAN", "starting_structure": "a guess, made by putting other elements into a known structure and scaling its cell"}, "values": {"sites": {"Sc1": {"Vzz_1e21_V_per_m2": 0.0}, "Sc2": {"Vzz_1e21_V_per_m2": 0.1, "asymmetry": 0.0, "isotope": "45Sc", "quadrupole_coupling_size_MHz": 0.538, "highest_NQR_line_MHz": 0.115}, "Zr": {"Vzz_1e21_V_per_m2": -0.39, "asymmetry": 0.0, "isotope": "91Zr", "quadrupole_coupling_size_MHz": 1.65, "highest_NQR_line_MHz": 0.495}, "Pt1": {"Vzz_1e21_V_per_m2": -5.95, "asymmetry": 0.0, "Vzz_axis": "along c"}, "Pt2": {"Vzz_1e21_V_per_m2": -8.82, "asymmetry": 0.0, "Vzz_axis": "along c"}, "Pt3": {"Vzz_1e21_V_per_m2": -6.58, "asymmetry": 0.0, "Vzz_axis": "along c"}, "Pt4": {"Vzz_1e21_V_per_m2": -7.14, "asymmetry": 0.07, "Vzz_axis": "at right angles to c"}, "Pt5": {"Vzz_1e21_V_per_m2": -7.19, "asymmetry": 0.05, "Vzz_axis": "at right angles to c"}}}, "ground_state": {"method": "r²SCAN", "program": "dft", "energy_above_hull_meV_per_atom": 0, "magnetic_order": "none"}, "notes_on_the_results": {"notes": ["At Pt1, a coarser mesh of k-points changes the gradient by 6%.", "By Löwdin's projections in the DFT code, Pt2's d orbitals hold 8.97 electrons, and dxy + dx²−y² − (dxz + dyz)/2 − dz² is 0.00, with z along the axis of Vzz; Pt4's d orbitals hold 8.98 electrons, and dxy + dx²−y² − (dxz + dyz)/2 − dz² is +0.07, with z along the axis of Vzz; Pt5's d orbitals hold 8.98 electrons, and dxy + dx²−y² − (dxz + dyz)/2 − dz² is +0.04, with z along the axis of Vzz. These counts move charge from anions to cations, so they compare only between sites with like neighbours, and to about 0.03 electron. A positive imbalance makes Vzz more positive, but uneven p orbitals, which aren't counted, often outweigh it.", "At Sc1, Vzz is under 0.005 in size, and is counted as zero.", "The gradient at Pt1, Pt2, Pt3, Pt4 and Pt5 is what is left of large parts that cancel.", "At Sc2 and Zr, a coarser mesh of k-points may change the gradient by up to a quarter, or by 0.04 × 10²¹ V/m² where it is small.", "We haven't compared a gradient at Pt1, Pt2, Pt3, Pt4 and Pt5 with measurement, so the known error doesn't cover it."]}, "run_times": {"this_property": ["r²SCAN single point with electric field gradients (16 atoms, 726 k-points): 58 s on 4 vCPUs (Intel Xeon).", "r²SCAN single point with electric field gradients on a coarser k-mesh as a check (16 atoms, 324 k-points): 32 s on 4 vCPUs (Intel Xeon).", "r²SCAN single point (16 atoms, 864 k-points): 35 s on 16 vCPUs (Intel Xeon).", "Together these used 15 vCPU-minutes."]}}